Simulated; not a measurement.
{"formula": "Ni4PdCu4", "space_group": "I4/mmm", "property": "orbital make-up of the electronic states", "method": {"name": "r²SCAN, with Löwdin's projections of the states", "program": "our DFT code", "known_error": "In our tests on 61 crystals, our DFT code and VASP agreed within 0.05 eV on a centre and 1 point on a share nine times in ten, but another choice of orbitals often changes a share by 10 to 60% of itself, and typically moves a centre by 0.1 eV, or by 0.3 for an early metal's d and 0.7 for a metal's p."}, "notes": ["Our DFT code projects the states on free atoms' orbitals, made orthogonal by Löwdin's method, and our own script averages over energy, so counts and shares are approximate.", "A shell's centre is the mean energy of the middle 80% of its filled states, over all its element's atoms, and its marks are the means around their 10% and 90% points. Its count includes its share of the bonds, so a formally empty shell has one too.", "Energies are from the Fermi level, and states are counted down to −12 eV. A shell may have gaps between its marks, so its centre is a mean and needn't be a level. Weight in a distant band can pull a mark far out, and the centre too.", "Densities of states are of both spins, and are converged to about 5%, except beside narrow peaks and in dips. Those at the Fermi level are averaged over about 0.1 eV, so beside a steep edge they take in its tail.", "The rest of the states lies in shells that aren't named, such as most elements' outer s, or in no orbital, as between the atoms. Most metals' empty p shells aren't projected on, so their neighbours' counts and shares take in part of that weight.", "The remaining notes are on the crystal's structure and ground state.", "r²SCAN can give a metal moments that are too large, or that the real one lacks, and can choose the wrong order."], "caution": "The crystal's structure or ground state is in some doubt; see the notes after the results.", "values": {"filled_shells": {"Ni 3d": {"electrons_per_atom": 8.9, "centre_eV": -1.78, "lower_mark_eV": -3.9, "upper_mark_eV": -0.4}, "Pd 4d": {"electrons_per_atom": 9.5, "centre_eV": -3.17, "lower_mark_eV": -5.1, "upper_mark_eV": -0.9}, "Cu 3d": {"electrons_per_atom": 9.8, "centre_eV": -2.79, "lower_mark_eV": -4.3, "upper_mark_eV": -1.3}}, "states_at_the_fermi_level_per_eV_per_atom": 0.73, "mean_states_per_eV_per_atom_in_ranges_from_the_fermi_level": {"−1.5 to 0 eV": 1.87, "−0.3 to 0 eV": 1.09, "0 to 0.3 eV": 0.56, "0 to 1.5 eV": 0.41}, "shares_at_the_fermi_level_percent": {"Ni 3d": 65, "Cu 3d": 12, "Pd 4d": 6, "the rest": 17}, "states_at_the_fermi_level_per_eV_per_atom_of_its_element": {"Ni 3d": 1.07, "Pd 4d": 0.36, "Cu 3d": 0.2}}, "structure": {"cell": {"a": 7.579, "c": 3.587}, "sites": [["Ni", "8i", 0.3437, 0, 0], ["Pd", "2a", 0, 0, 0], ["Cu", "8h", 0.3286, 0.3286, 0]], "relaxed_in": "r²SCAN", "starting_structure": "a calculated one from the Alexandria database"}, "ground_state": {"method": "r²SCAN", "program": "our DFT code", "energy_above_hull_meV_per_atom": 78, "magnetic_order": "antiferromagnetic", "kind_of_order_is_decided_in_this_method": false}, "notes_on_the_results": {"notes": ["Within 1.5 eV of the Fermi level the density of states, per eV and atom and averaged over about 0.1 eV, is highest (2.87) at −0.85 eV. Within 1.5 eV of the Fermi level it is lowest (0.23) at the upper end of that range.", "The remaining notes are on the crystal's structure and ground state.", "The magnetic order is undecided, since the lowest states are too close to rank with confidence."]}, "run_times": {"this_property": ["Our DFT code, r²SCAN single point with density of states (18 atoms, 400 k-points, 2,166-point k-mesh for the density of states, spin-polarised): 6.5 min on 16 vCPUs (Intel Xeon)."]}}